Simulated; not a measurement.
{"formula": "Pd2Sn", "space_group": "Pnma", "property": "electron–phonon coupling and superconductivity", "method": {"name": "Harmonic phonons and their coupling to the electrons by linear response in PBEsol, with spin–orbit coupling, and then the isotropic Eliashberg equations, with an assumed μ* of 0.13, the conventional value (arXiv:cond-mat/9604124), which we take at the phonons' root mean square energy", "program": "dft", "known_error": "In our tests on 11 heavy superconductors it gave 0.4 to 3.4 times the measured transition temperatures, and typically 0.8 times."}, "notes": ["The mesh of phonons stands for a supercell 12 Å wide. The electrons' smearing of 0.4 eV, with which the phonons were calculated, can hide a weak charge-density wave. For the sums over the Fermi surface, the phonons and their coupling were interpolated onto a much denser mesh.", "A transition temperature of zero means that none was found down to 0.1 K.", "It's in PBEsol since we don't run r²SCAN's linear response with spin–orbit coupling."], "caution": "Some of these results are doubtful; see the notes after them.", "values": {"electron_phonon_coupling_lambda": 0.35, "lambda_by_the_element_that_moves": {"Pd": 0.24, "Sn": 0.11}, "three_lowest_branches_share_of_lambda_percent": 29, "most_strongly_coupled_share_of_the_zone_that_gives_half_of_lambda_percent": 43, "superconducting_temperature_K": 0.0, "superconducting_temperature_at_other_mu_star_K": {"0.10": 0.14, "0.16": 0}, "superconducting_temperature_anisotropic_K": 0.0, "sommerfeld_coefficient_with_phonon_enhancement_mJ_per_K2_per_mol_of_formula_units": 3.7, "states_of_both_spins_at_fermi_level_per_eV_per_atom": 0.39, "plasma_energy_eV": 4.7, "root_mean_square_fermi_speed_1e6_m_per_s": 0.6, "coupling_weighted_logarithmic_mean_phonon_energy_meV": 9.0, "coupling_weighted_root_mean_square_phonon_energy_meV": 12, "lambda_times_mean_square_phonon_energy_meV2": 50, "phonon_energy_below_which_half_of_lambda_lies_meV": 9.4, "highest_phonon_energy_meV": 26}, "measured": ["Measured: superconducting temperature 0.41 K (C37)."], "structure": {"cell": {"a": 5.701, "b": 4.335, "c": 8.16}, "sites": [["Pd", "4c", 0.0479, 0.25, 0.2079], ["Pd", "4c", 0.1718, 0.25, 0.5603], ["Sn", "4c", 0.205, 0.25, 0.8881]], "relaxed_in": "r²SCAN", "starting_structure": "a calculated one from the Materials Project"}, "ground_state": {"method": "r²SCAN", "program": "dft", "energy_above_hull_meV_per_atom": 0, "magnetic_order": "none"}, "notes_on_the_results": {"notes": ["The values aren't for the structure given, but for the one to which it relaxes again in PBEsol without spin–orbit coupling, where its volume is 2.2% smaller.", "The density of states is averaged over much less than 0.1 eV, and a mean over that range differs from it.", "With an eighth of the points on the mesh for the Fermi surface, λ comes out 3% higher. The full mesh's density of states is within 3% of the converged one. The phonons' own mesh wasn't refined. At q = (0, 0, 0.5), q = (0, 0.5, 0.5), q = (0.5, 0, 0.5) and q = (0.5, 0.5, 0.5) in the reciprocal axes of the cell that is given, where a distortion would double the primitive cell, the phonons are merely interpolated, so an instability there could be missed."]}, "run_times": {"this_property": ["PBEsol single point, 2 runs (12 atoms): 9 s (48 k-points) and 35 s (480 k-points) on 4 vCPUs (Intel Xeon).", "PBEsol relaxation (12 atoms, 210 k-points, 7 steps): 20 s on 16 vCPUs (Intel Xeon).", "PBEsol+SOC DFPT electron–phonon coupling with its ground state, Boltzmann resistivity and Eliashberg equations (12 atoms, 216 k-points, 8-point q-mesh, 4,096-point fine k- and q-mesh): 6.6 h on 60 vCPUs (Intel Xeon).", "Together these used 396 vCPU-hours."]}}